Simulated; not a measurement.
{"series": "AlN with n Sr on cation sites and n Ge on cation sites, in a cell of 48 formula units, stress-free", "what_changes": "the number n", "about": "These values are gathered from the members' own records, and the series may have further members that aren't given here. A pair of members is compared in the methods that have both. The methods disagree on it if two put it in opposite orders, each by more than any stated margin, and it's otherwise too close to tell if one is within that margin. Signs are counted likewise. A percentage is null where the mean size is within the margin. Agreement between methods doesn't show that they're right.", "quantities": [{"quantity": "the rock salt phase's energy over the wurtzite phase's, in meV per formula unit", "methods_and_checks": ["DFT, from structures that the learned potential PET-MAD proposed. Each semilocal functional has its own relaxations, and any other method is a single point on those of r²SCAN+rVV10. Rock salt's cations are always quasi-random. The nearest checks against measurements follow, for r²SCAN+rVV10. The dopant's share past which rock salt is lower than wurtzite, against where it first appears in films: 33% off on 4 values (mark 25%). This missed our marks. It's 49% against 35 to 40% in AlScN, 37% against 58% in ZnMgO, and 19% against 30% in AlCrN."], "members": [{"member": "n = 0 (Al48N48)", "r²SCAN+rVV10": 300.9, "r²SCAN": 342.2, "PBEsol": 208.7, "LDA": 194.0, "HSE06": 290.4, "RPA@r²SCAN": 313.4}, {"member": "n = 2 (Al44Sr2Ge2N48)", "r²SCAN+rVV10": 420.8, "r²SCAN": 462.3, "PBEsol": 318.7, "LDA": 310.2, "HSE06": 414.6}, {"member": "n = 4 (Al40Sr4Ge4N48)", "r²SCAN+rVV10": 461.5, "r²SCAN": 502.3, "PBEsol": 356.4, "LDA": 351.2, "HSE06": 461.7}, {"member": "n = 6 (Al36Sr6Ge6N48)", "note": "No value, as the rock salt phase distorted past our own limit of 0.40 Å rms."}, {"member": "n = 8 (Al32Sr8Ge8N48)", "note": "No value, as the wurtzite phase had 1 of its 24 columns turn over."}, {"member": "n = 12 (Al24Sr12Ge12N48)", "note": "No value, as the rock salt phase distorted past our own limit of 0.40 Å rms."}], "agreement": {"margin": 2.0, "all methods": {"on_each_member's_sign": {"agree": 3, "disagree": 0}, "on_each_pair's_order": {"agree": 3, "disagree": 0}}, "r²SCAN against r²SCAN+rVV10": {"on_each_member's_sign": {"agree": 3, "disagree": 0}, "on_each_pair's_order": {"agree": 3, "disagree": 0}, "mean_difference": 41.2, "mean_absolute_difference_as_percent_of_the_mean_size": 10.4, "mean_absolute_difference_in_changes_between_members_as_percent_of_their_mean_size": 0.4}, "PBEsol against r²SCAN+rVV10": {"on_each_member's_sign": {"agree": 3, "disagree": 0}, "on_each_pair's_order": {"agree": 3, "disagree": 0}, "mean_difference": -99.8, "mean_absolute_difference_as_percent_of_the_mean_size": 25.3, "mean_absolute_difference_in_changes_between_members_as_percent_of_their_mean_size": 8.0}, "LDA against r²SCAN+rVV10": {"on_each_member's_sign": {"agree": 3, "disagree": 0}, "on_each_pair's_order": {"agree": 3, "disagree": 0}, "mean_difference": -109.0, "mean_absolute_difference_as_percent_of_the_mean_size": 27.7, "mean_absolute_difference_in_changes_between_members_as_percent_of_their_mean_size": 2.3}, "HSE06 against r²SCAN+rVV10": {"on_each_member's_sign": {"agree": 3, "disagree": 0}, "on_each_pair's_order": {"agree": 3, "disagree": 0}, "mean_difference": -5.5, "mean_absolute_difference_as_percent_of_the_mean_size": 1.4, "mean_absolute_difference_in_changes_between_members_as_percent_of_their_mean_size": 6.7}}}, {"quantity": "the wurtzite phase's gap, in eV", "methods_and_checks": ["DFT, from structures that the learned potential PET-MAD proposed. Each semilocal functional has its own relaxations, and any other method is a single point on those of r²SCAN+rVV10. The gap counts a defect's level. The nearest checks against measurements follow. The HSE06 gap, against AlScN, AlBN, AlYN and ZnMgO films: 12% off on 13 values (mark 10%); the changes are 39% off; 7 of 8 go the right way. This missed our marks."], "members": [{"member": "n = 0 (Al48N48)", "r²SCAN+rVV10": 4.89, "r²SCAN": 4.9, "PBEsol": 4.11, "LDA": 4.42, "HSE06": 5.63, "G₀W₀@r²SCAN": 6.42}, {"member": "n = 2 (Al44Sr2Ge2N48)", "r²SCAN+rVV10": 3.64, "r²SCAN": 3.65, "PBEsol": 2.99, "LDA": 3.22, "HSE06": 4.48}, {"member": "n = 4 (Al40Sr4Ge4N48)", "r²SCAN+rVV10": 2.73, "r²SCAN": 2.72, "PBEsol": 2.17, "LDA": 2.35, "HSE06": 3.59}, {"member": "n = 6 (Al36Sr6Ge6N48)", "r²SCAN+rVV10": 1.72, "r²SCAN": 1.72, "PBEsol": 1.28, "LDA": 1.44, "HSE06": 2.57}, {"member": "n = 8 (Al32Sr8Ge8N48)", "note": "No value, as the wurtzite phase had 1 of its 24 columns turn over."}, {"member": "n = 12 (Al24Sr12Ge12N48)", "r²SCAN+rVV10": 1.2, "r²SCAN": 1.21, "PBEsol": 0.81, "LDA": 0.96, "HSE06": 1.99}], "agreement": {"margin": 0.03, "all methods": {"on_each_member's_sign": {"agree": 5, "disagree": 0}, "on_each_pair's_order": {"agree": 10, "disagree": 0}}, "r²SCAN against r²SCAN+rVV10": {"on_each_member's_sign": {"agree": 5, "disagree": 0}, "on_each_pair's_order": {"agree": 10, "disagree": 0}, "mean_difference": 0.004, "mean_absolute_difference_as_percent_of_the_mean_size": 0.3, "mean_absolute_difference_in_changes_between_members_as_percent_of_their_mean_size": 0.5}, "PBEsol against r²SCAN+rVV10": {"on_each_member's_sign": {"agree": 5, "disagree": 0}, "on_each_pair's_order": {"agree": 10, "disagree": 0}, "mean_difference": -0.564, "mean_absolute_difference_as_percent_of_the_mean_size": 19.9, "mean_absolute_difference_in_changes_between_members_as_percent_of_their_mean_size": 10.6}, "LDA against r²SCAN+rVV10": {"on_each_member's_sign": {"agree": 5, "disagree": 0}, "on_each_pair's_order": {"agree": 10, "disagree": 0}, "mean_difference": -0.358, "mean_absolute_difference_as_percent_of_the_mean_size": 12.6, "mean_absolute_difference_in_changes_between_members_as_percent_of_their_mean_size": 6.5}, "HSE06 against r²SCAN+rVV10": {"on_each_member's_sign": {"agree": 5, "disagree": 0}, "on_each_pair's_order": {"agree": 10, "disagree": 0}, "mean_difference": 0.816, "mean_absolute_difference_as_percent_of_the_mean_size": 28.8, "mean_absolute_difference_in_changes_between_members_as_percent_of_their_mean_size": 3.2}}}, {"quantity": "the barrier to uniform reversal by the layered hexagonal structure, in meV per formula unit", "methods_and_checks": ["DFT, from structures that the learned potential PET-MAD proposed. Each semilocal functional has its own relaxations, and any other method is a single point on those of r²SCAN+rVV10. A barrier is its top over the starting state, so it leaves out the larger climb from any lower structure on the way. Barriers have no measured values. The nearest checks against measurements follow, for r²SCAN+rVV10. The steepest slope of a uniform reversal's energy against its polarisation, in stress-free cells, against alloy films' coercive fields: 4.0 times as large on 9 values (mark 50%). This missed our marks. In clamped AlScN it's 6 times. Films switch by nuclei and moving walls. That slope's relative changes, against those of coercive fields: the changes are 39% off; 12 of 14 go the right way. This met our marks."], "members": [{"member": "n = 0 (Al48N48)", "r²SCAN+rVV10": 226.2, "r²SCAN": 234.8, "PBEsol": 194.5, "LDA": 194.1, "HSE06": 223.6, "RPA@r²SCAN": 243.0}, {"member": "n = 2 (Al44Sr2Ge2N48)", "r²SCAN+rVV10": 283.1, "r²SCAN": 292.2, "PBEsol": 241.5, "LDA": 242.4, "HSE06": 279.7}, {"member": "n = 4 (Al40Sr4Ge4N48)", "r²SCAN+rVV10": 323.3, "r²SCAN": 332.6, "PBEsol": 273.3, "LDA": 275.5, "HSE06": 319.1}, {"member": "n = 6 (Al36Sr6Ge6N48)", "r²SCAN+rVV10": 341.6, "r²SCAN": 351.4, "PBEsol": 291.5, "LDA": 293.1, "HSE06": 340.6}, {"member": "n = 8 (Al32Sr8Ge8N48)", "note": "No value, as the wurtzite phase had 1 of its 24 columns turn over."}, {"member": "n = 12 (Al24Sr12Ge12N48)", "note": "No value, as the reversed state had 1 of its 24 columns turn back."}], "agreement": {"margin": 2.0, "all methods": {"on_each_member's_sign": {"agree": 4, "disagree": 0}, "on_each_pair's_order": {"agree": 6, "disagree": 0}}, "r²SCAN against r²SCAN+rVV10": {"on_each_member's_sign": {"agree": 4, "disagree": 0}, "on_each_pair's_order": {"agree": 6, "disagree": 0}, "mean_difference": 9.2, "mean_absolute_difference_as_percent_of_the_mean_size": 3.1, "mean_absolute_difference_in_changes_between_members_as_percent_of_their_mean_size": 1.0}, "PBEsol against r²SCAN+rVV10": {"on_each_member's_sign": {"agree": 4, "disagree": 0}, "on_each_pair's_order": {"agree": 6, "disagree": 0}, "mean_difference": -43.4, "mean_absolute_difference_as_percent_of_the_mean_size": 14.8, "mean_absolute_difference_in_changes_between_members_as_percent_of_their_mean_size": 16.5}, "LDA against r²SCAN+rVV10": {"on_each_member's_sign": {"agree": 4, "disagree": 0}, "on_each_pair's_order": {"agree": 6, "disagree": 0}, "mean_difference": -42.3, "mean_absolute_difference_as_percent_of_the_mean_size": 14.4, "mean_absolute_difference_in_changes_between_members_as_percent_of_their_mean_size": 14.6}, "HSE06 against r²SCAN+rVV10": {"on_each_member's_sign": {"agree": 4, "disagree": 0}, "on_each_pair's_order": {"agree": 6, "disagree": 0}, "mean_difference": -2.8, "mean_absolute_difference_as_percent_of_the_mean_size": 1.0, "mean_absolute_difference_in_changes_between_members_as_percent_of_their_mean_size": 2.7}}}, {"quantity": "the barrier on the lowest free path found, in meV per formula unit", "methods_and_checks": ["DFT, from structures that the learned potential PET-MAD proposed. Each semilocal functional has its own relaxations, and any other method is a single point on those of r²SCAN+rVV10. A barrier is its top over the starting state, so it leaves out the larger climb from any lower structure on the way. On a free path the rows of atoms needn't reverse in step, so its barrier depends on the cell's size. The main method is r²SCAN+rVV10. The other methods have only the saddle that is highest in the main one. Barriers have no measured values. The nearest checks against measurements follow, for r²SCAN+rVV10. The steepest slope of a uniform reversal's energy against its polarisation, in stress-free cells, against alloy films' coercive fields: 4.0 times as large on 9 values (mark 50%). This missed our marks. In clamped AlScN it's 6 times. Films switch by nuclei and moving walls. That slope's relative changes, against those of coercive fields: the changes are 39% off; 12 of 14 go the right way. This met our marks."], "members": [{"member": "n = 0 (Al48N48)", "r²SCAN+rVV10": 95.0, "r²SCAN": 91.4, "PBEsol": 92.5, "LDA": 96.0, "HSE06": 92.0}, {"member": "n = 2 (Al44Sr2Ge2N48)", "r²SCAN+rVV10": 87.4, "r²SCAN": 83.5, "PBEsol": 84.8, "LDA": 88.6, "HSE06": 83.4}, {"member": "n = 4 (Al40Sr4Ge4N48)", "r²SCAN+rVV10": 80.4, "r²SCAN": 77.4, "PBEsol": 77.8, "LDA": 80.8, "HSE06": 77.3}, {"member": "n = 6 (Al36Sr6Ge6N48)", "r²SCAN+rVV10": 65.9, "r²SCAN": 63.4, "PBEsol": 65.0, "LDA": 67.2, "HSE06": 64.3}, {"member": "n = 8 (Al32Sr8Ge8N48)", "note": "No value, as the wurtzite phase had 1 of its 24 columns turn over."}, {"member": "n = 12 (Al24Sr12Ge12N48)", "note": "No value, for a reason that its own record gives."}], "agreement": {"margin": 2.0, "all methods": {"on_each_member's_sign": {"agree": 4, "disagree": 0}, "on_each_pair's_order": {"agree": 6, "disagree": 0}}, "r²SCAN against r²SCAN+rVV10": {"on_each_member's_sign": {"agree": 4, "disagree": 0}, "on_each_pair's_order": {"agree": 6, "disagree": 0}, "mean_difference": -3.25, "mean_absolute_difference_as_percent_of_the_mean_size": 4.0, "mean_absolute_difference_in_changes_between_members_as_percent_of_their_mean_size": 5.1}, "PBEsol against r²SCAN+rVV10": {"on_each_member's_sign": {"agree": 4, "disagree": 0}, "on_each_pair's_order": {"agree": 6, "disagree": 0}, "mean_difference": -2.15, "mean_absolute_difference_as_percent_of_the_mean_size": 2.6, "mean_absolute_difference_in_changes_between_members_as_percent_of_their_mean_size": 5.5}, "LDA against r²SCAN+rVV10": {"on_each_member's_sign": {"agree": 4, "disagree": 0}, "on_each_pair's_order": {"agree": 6, "disagree": 0}, "mean_difference": 0.975, "mean_absolute_difference_as_percent_of_the_mean_size": 1.2, "mean_absolute_difference_in_changes_between_members_as_percent_of_their_mean_size": 3.1}, "HSE06 against r²SCAN+rVV10": {"on_each_member's_sign": {"agree": 4, "disagree": 0}, "on_each_pair's_order": {"agree": 6, "disagree": 0}, "mean_difference": -2.93, "mean_absolute_difference_as_percent_of_the_mean_size": 3.6, "mean_absolute_difference_in_changes_between_members_as_percent_of_their_mean_size": 7.7}}}, {"quantity": "the polarisation that reverses by the layered hexagonal structure, in μC/cm²", "methods_and_checks": ["DFT, from structures that the learned potential PET-MAD proposed. Each semilocal functional has its own relaxations, and any other method is a single point on those of r²SCAN+rVV10. The nearest checks against measurements follow, for r²SCAN+rVV10. The polarisation, against the remanent one of AlScN, AlBN, AlYN, AlGdN, GaScN and ZnMgO films: 7% off on 15 values (mark 10%); the changes are 37% off; 6 of 6 go the right way. This met our marks."], "members": [{"member": "n = 0 (Al48N48)", "r²SCAN+rVV10": 135.0, "r²SCAN": 134.7, "PBEsol": 133.8, "LDA": 136.0}, {"member": "n = 2 (Al44Sr2Ge2N48)", "r²SCAN+rVV10": 132.2, "r²SCAN": 132.0, "PBEsol": 131.2, "LDA": 133.3}, {"member": "n = 4 (Al40Sr4Ge4N48)", "r²SCAN+rVV10": 130.4, "r²SCAN": 130.0, "PBEsol": 129.5, "LDA": 131.6}, {"member": "n = 6 (Al36Sr6Ge6N48)", "r²SCAN+rVV10": 127.1, "r²SCAN": 126.7, "PBEsol": 126.2, "LDA": 128.2}, {"member": "n = 8 (Al32Sr8Ge8N48)", "note": "No value, as the wurtzite phase had 1 of its 24 columns turn over."}, {"member": "n = 12 (Al24Sr12Ge12N48)", "note": "No value, as the reversed state had 1 of its 24 columns turn back."}], "agreement": {"margin": 0.3, "all methods": {"on_each_member's_sign": {"agree": 4, "disagree": 0}, "on_each_pair's_order": {"agree": 6, "disagree": 0}}, "r²SCAN against r²SCAN+rVV10": {"on_each_member's_sign": {"agree": 4, "disagree": 0}, "on_each_pair's_order": {"agree": 6, "disagree": 0}, "mean_difference": -0.325, "mean_absolute_difference_as_percent_of_the_mean_size": 0.2, "mean_absolute_difference_in_changes_between_members_as_percent_of_their_mean_size": 2.7}, "PBEsol against r²SCAN+rVV10": {"on_each_member's_sign": {"agree": 4, "disagree": 0}, "on_each_pair's_order": {"agree": 6, "disagree": 0}, "mean_difference": -1.0, "mean_absolute_difference_as_percent_of_the_mean_size": 0.8, "mean_absolute_difference_in_changes_between_members_as_percent_of_their_mean_size": 3.9}, "LDA against r²SCAN+rVV10": {"on_each_member's_sign": {"agree": 4, "disagree": 0}, "on_each_pair's_order": {"agree": 6, "disagree": 0}, "mean_difference": 1.1, "mean_absolute_difference_as_percent_of_the_mean_size": 0.8, "mean_absolute_difference_in_changes_between_members_as_percent_of_their_mean_size": 2.4}}}]}